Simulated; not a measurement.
{"formula": "LiMnPO4", "space_group": "Pnma", "property": "cell", "units": {"volume": "Å³ per atom", "a": "Å", "b": "Å", "c": "Å"}, "notes": ["The measured volume is a single paper's, mostly at room temperature, and other papers' can differ from it by 1 or 2%.", "A calculated cell leaves out zero-point and thermal expansion, unless its method names them.", "The starting structure is a measured one from the Crystallography Open Database, with 28 atoms in the primitive cell.", "The ground states with a U are in r²SCAN+U (U = 1.7 eV on Mn) and PBE+U (U = 3.9 eV on Mn).", "Each ground state has the lowest of a few collinear magnetic orders, which needn't be the real crystal's.", "A method without structure_from relaxed the crystal itself. Its time sums all of its runs on this crystal, with any search of magnetic orders. A method with structure_from starts from that ground state, whose runs its time leaves out, and so does one with relaxed_again_from, which then relaxes the crystal by its own method. Runs on elements and free atoms, which many crystals share, are mostly left out too. Machines differ, so like runs' times can differ severalfold. K-points are counted before symmetry."], "caution": "Some of these results are doubtful; see the notes after them.", "calculated": {"the local density approximation": [{"method": "LDA", "program": "dft", "values": {"volume": 10.12, "a": 10.209, "b": 5.969, "c": 4.651}, "magnetic_order": "antiferromagnetic", "vCPU_hours": 1.0, "longest_run": "LDA single point with band energies (28 atoms, 140 k-points, bands at 72 k-points, spin-polarised): 31 s on 16 vCPUs (AMD EPYC)"}], "GGAs": [{"method": "BLYP", "program": "dft", "values": {"volume": 11.35, "a": 10.656, "b": 6.184, "c": 4.823}, "magnetic_order": "antiferromagnetic", "vCPU_hours": 0.99, "longest_run": "BLYP single point (56 atoms, 12 k-points, spin-polarised, light settings): 27 s on 4 vCPUs (AMD EPYC)"}, {"method": "PBE", "program": "dft", "values": {"volume": 11.04, "a": 10.533, "b": 6.141, "c": 4.781}, "magnetic_order": "antiferromagnetic", "vCPU_hours": 1.4, "longest_run": "PBE single point with band energies (28 atoms, 120 k-points, bands at 68 k-points, spin-polarised): 91 s on 16 vCPUs (Intel Xeon)"}, {"method": "PBEsol", "program": "dft", "values": {"volume": 10.6, "a": 10.372, "b": 6.063, "c": 4.721}, "magnetic_order": "antiferromagnetic", "vCPU_hours": 1.1, "longest_run": "PBEsol single point with band energies (28 atoms, 126 k-points, bands at 73 k-points, spin-polarised): 56 s on 16 vCPUs (Intel Xeon)"}, {"method": "revPBE", "program": "dft", "values": {"volume": 11.45, "a": 10.658, "b": 6.22, "c": 4.836}, "magnetic_order": "antiferromagnetic", "vCPU_hours": 0.83, "longest_run": "revPBE single point with band energies (28 atoms, 120 k-points, bands at 68 k-points, spin-polarised): 35 s on 16 vCPUs (AMD EPYC)"}, {"method": "RPBE", "program": "dft", "values": {"volume": 11.54, "a": 10.69, "b": 6.237, "c": 4.848}, "magnetic_order": "antiferromagnetic", "vCPU_hours": 0.79, "longest_run": "RPBE single point with band energies (28 atoms, 120 k-points, bands at 68 k-points, spin-polarised): 27 s on 16 vCPUs (AMD EPYC)"}], "GGAs with dispersion forces": [{"method": "PBE+D3", "program": "dft", "caution": "Some of these results are doubtful; see the notes after them.", "values": {"volume": 10.67, "a": 10.393, "b": 6.082, "c": 4.726}, "magnetic_order": "antiferromagnetic", "vCPU_hours": 0.87, "longest_run": "PBE+D3 single point with band energies (28 atoms, 126 k-points, bands at 73 k-points, spin-polarised): 24 s on 16 vCPUs (AMD EPYC)"}, {"method": "revPBE+D3", "program": "dft", "caution": "Some of these results are doubtful; see the notes after them.", "values": {"volume": 10.64, "a": 10.367, "b": 6.086, "c": 4.721}, "magnetic_order": "antiferromagnetic", "vCPU_hours": 1.0, "longest_run": "revPBE+D3 single point with band energies (28 atoms, 126 k-points, bands at 7 k-points, spin-polarised): 34 s on 16 vCPUs (Intel Xeon)"}], "meta-GGAs": [{"method": "r²SCAN", "program": "dft", "values": {"volume": 10.7, "a": 10.411, "b": 6.096, "c": 4.722}, "magnetic_order": "antiferromagnetic", "vCPU_hours": 1.2, "longest_run": "r²SCAN single point with band energies (28 atoms, 126 k-points, bands at 73 k-points, spin-polarised): 28 s on 16 vCPUs (AMD EPYC)"}, {"method": "r²SCAN+D3", "program": "dft", "caution": "Some of these results are doubtful; see the notes after them.", "values": {"volume": 10.58, "a": 10.377, "b": 6.074, "c": 4.699}, "magnetic_order": "antiferromagnetic", "vCPU_hours": 1.7, "longest_run": "r²SCAN+D3 single point with band energies (28 atoms, 126 k-points, bands at 73 k-points, spin-polarised): 2.5 min on 16 vCPUs (AMD EPYC)"}, {"method": "r²SCAN+D4", "program": "dft", "values": {"volume": 10.58, "a": 10.367, "b": 6.077, "c": 4.702}, "magnetic_order": "antiferromagnetic", "vCPU_hours": 1.3, "longest_run": "r²SCAN+D4 single point with band energies (28 atoms, 126 k-points, bands at 15 k-points, spin-polarised): 76 s on 16 vCPUs (AMD EPYC)"}, {"method": "r²SCAN+rVV10", "program": "dft", "values": {"volume": 10.57, "a": 10.356, "b": 6.076, "c": 4.702}, "magnetic_order": "antiferromagnetic", "vCPU_hours": 1.2, "longest_run": "r²SCAN+rVV10 single point with band energies (28 atoms, 126 k-points, bands at 73 k-points, spin-polarised): 35 s on 16 vCPUs (AMD EPYC)"}], "functionals with a Hubbard U": [{"method": "PBE+U", "program": "dft", "values": {"volume": 11.24, "a": 10.609, "b": 6.182, "c": 4.797}, "magnetic_order": "antiferromagnetic", "vCPU_hours": 1.4, "longest_run": "PBE+U single point with band energies (28 atoms, 120 k-points, bands at 5 k-points, spin-polarised): 38 s on 16 vCPUs (AMD EPYC)"}, {"method": "r²SCAN+U", "program": "dft", "values": {"volume": 10.76, "a": 10.44, "b": 6.105, "c": 4.728}, "magnetic_order": "antiferromagnetic", "vCPU_hours": 0.87, "longest_run": "r²SCAN+U single point with band energies (28 atoms, 126 k-points, bands at 26 k-points, spin-polarised): 1.8 min on 4 vCPUs (Intel Xeon 6975P-C)"}], "hybrid functionals": [{"method": "B3LYP", "program": "dft", "values": {"volume": 11.03, "a": 10.555, "b": 6.133, "c": 4.77}, "magnetic_order": "antiferromagnetic", "vCPU_hours": 4.6, "longest_run": "B3LYP relaxation (28 atoms, 18 k-points, spin-polarised, 7 steps): 2.9 min on 16 vCPUs (AMD EPYC)"}, {"method": "HSE06", "program": "dft", "values": {"volume": 10.79, "a": 10.461, "b": 6.1, "c": 4.734}, "magnetic_order": "antiferromagnetic", "vCPU_hours": 4.8, "longest_run": "HSE06 relaxation (28 atoms, 18 k-points, spin-polarised, 5 steps): 4.0 min on 16 vCPUs (AMD EPYC)"}, {"method": "HSE06+D3", "program": "dft", "caution": "Some of these results are doubtful; see the notes after them.", "values": {"volume": 10.51, "a": 10.388, "b": 6.051, "c": 4.684}, "magnetic_order": "antiferromagnetic", "vCPU_hours": 3.9, "longest_run": "HSE06+D3 single point (28 atoms, 18 k-points, spin-polarised): 1.8 min on 16 vCPUs (AMD EPYC)"}, {"method": "HSEsol", "program": "dft", "values": {"volume": 10.48, "a": 10.35, "b": 6.044, "c": 4.692}, "magnetic_order": "antiferromagnetic", "vCPU_hours": 6.7, "longest_run": "HSEsol relaxation (28 atoms, 18 k-points, spin-polarised, 5 steps): 6.3 min on 16 vCPUs (AMD EPYC)"}, {"method": "PBE0", "program": "dft", "values": {"volume": 10.78, "a": 10.458, "b": 6.099, "c": 4.733}, "magnetic_order": "antiferromagnetic", "vCPU_hours": 5.2, "longest_run": "PBE0 single point (28 atoms, 18 k-points, spin-polarised): 2.9 min on 16 vCPUs (AMD EPYC)"}, {"method": "r²SCAN0", "program": "dft", "values": {"volume": 10.57, "a": 10.379, "b": 6.066, "c": 4.699}, "magnetic_order": "antiferromagnetic", "vCPU_hours": 5.3, "longest_run": "r²SCAN0 single point (28 atoms, 18 k-points, spin-polarised): 4.6 min on 16 vCPUs (Intel Xeon)"}, {"method": "r²SCANh", "program": "dft", "values": {"volume": 10.64, "a": 10.394, "b": 6.08, "c": 4.714}, "magnetic_order": "antiferromagnetic", "vCPU_hours": 4.0, "longest_run": "r²SCANh relaxation (28 atoms, 18 k-points, spin-polarised, 6 steps): 2.4 min on 16 vCPUs (AMD EPYC)"}]}, "notes_on_the_results": {"notes_on_several_methods": [{"methods": ["PBE+D3", "revPBE+D3", "r²SCAN+D3", "HSE06+D3"], "note": "D3's coefficients change steeply with this crystal's size, which may have given it a false cell, energy, modulus or magnetic order."}]}}